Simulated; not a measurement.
{"series": "Ions by the loss of OMe from Ga(OMe)X, in the gas", "what_changes": "the ligand X", "about": "These values are gathered from the members' own records, and the series may have further members that aren't given here. A pair of members is compared in the methods that have both. The methods disagree on it if two put it in opposite orders, each by more than any stated margin, and it's otherwise too close to tell if one is within that margin. Signs are counted likewise. A percentage is null where the mean size is within the margin. Agreement between methods doesn't show that they're right.", "quantities": [{"quantity": "the threshold at 0 K of dissociative attachment, with the electron on what is lost, in eV", "methods_and_checks": ["A threshold is the least energy that an electron has to bring for the parts at rest, with no barrier or resonance calculated, and a negative one means that the step gives out energy. Single points in PySCF, in a triple-zeta basis with diffuse functions (quadruple zeta for CCSD(T)), on ωB97X-D3(BJ) structures, with a shared spin–orbit shift and, unless the value is vertical, zero-point energy. A member may never have been made. Each ion has the lowest form that any start reached. Other isomers weren't searched for, and may lie lower. Thresholds of attachment aren't checked against measurements."], "members": [{"member": "e⁻ + GaH(OMe) → GaH + OCH3⁻ (X = H)", "ωB97M-V": 0.75, "PBE0-D3(BJ)": 0.88, "r²SCAN-D4": 1.02, "B2GP-PLYP-D3(BJ)": 0.92, "CCSD(T)": 0.82}, {"member": "e⁻ + GaMe(OMe) → GaMe + OCH3⁻ (X = Me)", "ωB97M-V": 0.73, "PBE0-D3(BJ)": 0.86, "r²SCAN-D4": 0.97, "B2GP-PLYP-D3(BJ)": 0.88, "CCSD(T)": 0.8}, {"member": "e⁻ + GaCl(OMe) → GaCl + OCH3⁻ (X = Cl)", "ωB97M-V": -0.12, "PBE0-D3(BJ)": 0.01, "r²SCAN-D4": 0.12, "B2GP-PLYP-D3(BJ)": 0.03, "CCSD(T)": -0.04}, {"member": "e⁻ + Ga(OMe)2 → Ga(OMe) + OCH3⁻ (X = OMe, methoxo)", "ωB97M-V": -0.07, "PBE0-D3(BJ)": 0.07, "r²SCAN-D4": 0.17, "B2GP-PLYP-D3(BJ)": 0.07, "CCSD(T)": 0.01}], "agreement": {"margin": 0.05, "all methods": {"on_each_member's_sign": {"agree": 2, "disagree": 2}, "on_each_pair's_order": {"agree": 4, "disagree": 0, "too_close_to_tell": 2}}, "PBE0-D3(BJ) against ωB97M-V": {"on_each_member's_sign": {"agree": 2, "disagree": 1, "too_close_to_tell": 1}, "on_each_pair's_order": {"agree": 4, "disagree": 0, "too_close_to_tell": 2}, "mean_difference": 0.133, "mean_absolute_difference_as_percent_of_the_mean_size": 31.7, "mean_absolute_difference_in_changes_between_members_as_percent_of_their_mean_size": 0.9}, "r²SCAN-D4 against ωB97M-V": {"on_each_member's_sign": {"agree": 2, "disagree": 2}, "on_each_pair's_order": {"agree": 4, "disagree": 0, "too_close_to_tell": 2}, "mean_difference": 0.247, "mean_absolute_difference_as_percent_of_the_mean_size": 59.3, "mean_absolute_difference_in_changes_between_members_as_percent_of_their_mean_size": 2.6}, "B2GP-PLYP-D3(BJ) against ωB97M-V": {"on_each_member's_sign": {"agree": 2, "disagree": 1, "too_close_to_tell": 1}, "on_each_pair's_order": {"agree": 4, "disagree": 0, "too_close_to_tell": 2}, "mean_difference": 0.153, "mean_absolute_difference_as_percent_of_the_mean_size": 36.5, "mean_absolute_difference_in_changes_between_members_as_percent_of_their_mean_size": 2.6}, "CCSD(T) against ωB97M-V": {"on_each_member's_sign": {"agree": 2, "disagree": 0, "too_close_to_tell": 2}, "on_each_pair's_order": {"agree": 4, "disagree": 0, "too_close_to_tell": 2}, "mean_difference": 0.075, "mean_absolute_difference_as_percent_of_the_mean_size": 18.0, "mean_absolute_difference_in_changes_between_members_as_percent_of_their_mean_size": 1.2}}}, {"quantity": "the threshold at 0 K of dissociative ionisation, in eV", "methods_and_checks": ["A threshold is the least energy that an electron has to bring for the parts at rest, with no barrier or resonance calculated, and a negative one means that the step gives out energy. Single points in PySCF, in a triple-zeta basis with diffuse functions (quadruple zeta for CCSD(T)), on ωB97X-D3(BJ) structures, with a shared spin–orbit shift and, unless the value is vertical, zero-point energy. A member may never have been made. Each ion has the lowest form that any start reached. Other isomers weren't searched for, and may lie lower. The check that follows covers only the members that are marked as within it. On 16 measured thresholds of dissociative ionisation (of halomethanes, three hydrides and three carbonyls), ωB97M-V is off by a mean of 0.25 eV (2.1%), which passes the limit of 3% that was set beforehand, as do its trends."], "members": [{"member": "e⁻ + GaH(OMe) → GaH⁺ + OCH3 + 2 e⁻ (X = H)", "ωB97M-V": 10.66, "PBE0-D3(BJ)": 10.61, "r²SCAN-D4": 10.75, "B2GP-PLYP-D3(BJ)": 10.77, "CCSD(T)": 10.85}, {"member": "e⁻ + GaMe(OMe) → GaMe⁺ + OCH3 + 2 e⁻ (X = Me)", "ωB97M-V": 10.01, "PBE0-D3(BJ)": 9.95, "r²SCAN-D4": 10.08, "B2GP-PLYP-D3(BJ)": 10.14, "CCSD(T)": 10.23}, {"member": "e⁻ + GaCl(OMe) → GaCl⁺ + OCH3 + 2 e⁻ (X = Cl)", "ωB97M-V": 11.26, "PBE0-D3(BJ)": 11.2, "r²SCAN-D4": 11.34, "B2GP-PLYP-D3(BJ)": 11.37, "CCSD(T)": 11.44}, {"member": "e⁻ + Ga(OMe)2 → Ga(OMe)⁺ + OCH3 + 2 e⁻ (X = OMe, methoxo)", "note": "ωB97M-V is 0.39 eV from CCSD(T) for this value, so the main value is unsure.", "ωB97M-V": 10.3, "PBE0-D3(BJ)": 10.29, "r²SCAN-D4": 10.51, "B2GP-PLYP-D3(BJ)": 10.64, "CCSD(T)": 10.69}], "agreement": {"margin": 0.05, "all methods": {"on_each_member's_sign": {"agree": 4, "disagree": 0}, "on_each_pair's_order": {"agree": 6, "disagree": 0}}, "PBE0-D3(BJ) against ωB97M-V": {"on_each_member's_sign": {"agree": 4, "disagree": 0}, "on_each_pair's_order": {"agree": 6, "disagree": 0}, "mean_difference": -0.045, "mean_absolute_difference_as_percent_of_the_mean_size": 0.4, "mean_absolute_difference_in_changes_between_members_as_percent_of_their_mean_size": 3.9}, "r²SCAN-D4 against ωB97M-V": {"on_each_member's_sign": {"agree": 4, "disagree": 0}, "on_each_pair's_order": {"agree": 6, "disagree": 0}, "mean_difference": 0.112, "mean_absolute_difference_as_percent_of_the_mean_size": 1.1, "mean_absolute_difference_in_changes_between_members_as_percent_of_their_mean_size": 10.5}, "B2GP-PLYP-D3(BJ) against ωB97M-V": {"on_each_member's_sign": {"agree": 4, "disagree": 0}, "on_each_pair's_order": {"agree": 6, "disagree": 0}, "mean_difference": 0.172, "mean_absolute_difference_as_percent_of_the_mean_size": 1.6, "mean_absolute_difference_in_changes_between_members_as_percent_of_their_mean_size": 17.3}, "CCSD(T) against ωB97M-V": {"on_each_member's_sign": {"agree": 4, "disagree": 0}, "on_each_pair's_order": {"agree": 6, "disagree": 0}, "mean_difference": 0.245, "mean_absolute_difference_as_percent_of_the_mean_size": 2.3, "mean_absolute_difference_in_changes_between_members_as_percent_of_their_mean_size": 16.1}}}, {"quantity": "the threshold at 0 K of dissociative attachment, with the electron on what remains, in eV", "methods_and_checks": ["A threshold is the least energy that an electron has to bring for the parts at rest, with no barrier or resonance calculated, and a negative one means that the step gives out energy. Single points in PySCF, in a triple-zeta basis with diffuse functions (quadruple zeta for CCSD(T)), on ωB97X-D3(BJ) structures, with a shared spin–orbit shift and, unless the value is vertical, zero-point energy. A member may never have been made. Each ion has the lowest form that any start reached. Other isomers weren't searched for, and may lie lower. Thresholds of attachment aren't checked against measurements."], "members": [{"member": "e⁻ + GaH(OMe) → GaH⁻ + OCH3 (X = H)", "ωB97M-V": 2.16, "PBE0-D3(BJ)": 2.05, "r²SCAN-D4": 2.1, "B2GP-PLYP-D3(BJ)": 2.35, "CCSD(T)": 2.25}, {"member": "e⁻ + GaCl(OMe) → GaCl⁻ + OCH3 (X = Cl)", "ωB97M-V": 1.18, "PBE0-D3(BJ)": 1.12, "r²SCAN-D4": 1.18, "B2GP-PLYP-D3(BJ)": 1.36, "CCSD(T)": 1.32}], "agreement": {"margin": 0.05, "all methods": {"on_each_member's_sign": {"agree": 2, "disagree": 0}, "on_each_pair's_order": {"agree": 1, "disagree": 0}}, "PBE0-D3(BJ) against ωB97M-V": {"on_each_member's_sign": {"agree": 2, "disagree": 0}, "on_each_pair's_order": {"agree": 1, "disagree": 0}, "mean_difference": -0.085, "mean_absolute_difference_as_percent_of_the_mean_size": 5.1, "mean_absolute_difference_in_changes_between_members_as_percent_of_their_mean_size": 5.1}, "r²SCAN-D4 against ωB97M-V": {"on_each_member's_sign": {"agree": 2, "disagree": 0}, "on_each_pair's_order": {"agree": 1, "disagree": 0}, "mean_difference": -0.03, "mean_absolute_difference_as_percent_of_the_mean_size": 1.8, "mean_absolute_difference_in_changes_between_members_as_percent_of_their_mean_size": 6.1}, "B2GP-PLYP-D3(BJ) against ωB97M-V": {"on_each_member's_sign": {"agree": 2, "disagree": 0}, "on_each_pair's_order": {"agree": 1, "disagree": 0}, "mean_difference": 0.185, "mean_absolute_difference_as_percent_of_the_mean_size": 11.1, "mean_absolute_difference_in_changes_between_members_as_percent_of_their_mean_size": 1.0}, "CCSD(T) against ωB97M-V": {"on_each_member's_sign": {"agree": 2, "disagree": 0}, "on_each_pair's_order": {"agree": 1, "disagree": 0}, "mean_difference": 0.115, "mean_absolute_difference_as_percent_of_the_mean_size": 6.9, "mean_absolute_difference_in_changes_between_members_as_percent_of_their_mean_size": 5.1}}}]}